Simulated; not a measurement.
{"formula": "Ca2Co2GaC", "space_group": "Immm", "property": "magnetic moments under pressure", "method": {"name": "r²SCAN, from cells of slightly less and more volume with the shape and atoms relaxed, at 0 K", "program": "dft", "known_error": "In our tests of r²SCAN on three strongly magnetic metals, the net moment's fall with pressure was within 12% of the measured one in two of them, but three times too small in YFe₂, and in 29 crystals whose d ln m/d ln V was 1 or more, another meta-GGA found no magnetic order in half, and typically differed by a factor of two in the rest."}, "notes": ["The remaining notes are on the crystal's structure and ground state.", "r²SCAN puts the magnetic metals Cr, Fe and Co too low in energy beside many of their compounds, so one that has been made can seem unstable, most of all where that element is among its competing phases.", "r²SCAN can give a metal moments that are too large, or that the real one lacks, and can choose the wrong order."], "structure": {"cell": {"a": 4.027, "b": 6.035, "c": 8.794}, "sites": [["Ca", "4i", 0, 0, 0.3125], ["Co", "4g", 0, 0.2072, 0], ["Ga", "2b", 0, 0.5, 0.5], ["C", "2d", 0.5, 0, 0.5]], "relaxed_in": "r²SCAN", "starting_structure": "a calculated one, made by putting other elements into a structure from the Materials Project or the Crystallography Open Database and relaxing it with the learned potential PET-OMat"}, "values": {"log_moment_slope_with_log_volume": 1.7, "hydrostatic_bulk_modulus_GPa": 74.1}, "ground_state": {"method": "r²SCAN", "program": "dft", "energy_above_hull_meV_per_atom": 60, "magnetic_order": "antiferromagnetic"}, "notes_on_the_results": {"notes": ["With 2% less and more volume (steps of 0.02 in ln V), and the shape and atoms relaxed, in the same magnetic order, the pressure changes by +1.55 and −1.41 GPa, which is a bulk modulus of 74.1 GPa. Each 1% of volume changes a by 0.26%, b by 0.20% and c by 0.54%.", "The integral of the spin density's size, which is 0.49 μB per atom, changes by −3.46% when squeezed and by +3.35% when stretched, so d ln m/d ln V is 1.70."]}, "run_times": {"this_property": ["r²SCAN relaxation in a fixed cell, 7 runs (12 atoms, 384 k-points, spin-polarised): from 23 s (3 steps) to 47 s (4 steps) on 16 vCPUs, summing to 4.2 min."]}}